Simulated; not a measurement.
{"formula": "TeSe3O9", "space_group": "Cc", "property": "dielectric response", "method": {"name": "r²SCAN perturbation theory, at 0 K", "program": "dft", "known_error": "In our tests against measurements, in r²SCAN, electronic permittivities of main-group and closed-shell compounds were typically 4% too high (65 crystals), and static ones under 20 were 4% off (85, mostly measured at room temperature)."}, "notes": ["The indices and the reflectance, at normal incidence, hold well below the gap and above the vibrations, and the polarisability is by Clausius and Mossotti's relation. A single permittivity is a mean over directions, and the single index and the reflectance follow from the mean electronic permittivity. The principal indices are listed lowest first, and the birefringence is their spread.", "Tensors have x along a and y in the plane of a and b, and a Born tensor is that of the atom at its site's listed position, with a row for each direction of the field. An element's sites are numbered in the structure's order.", "The listed frequencies are harmonic, at Γ and transverse, with each degenerate set given once. Stability away from Γ wasn't calculated.", "The static permittivity is for a cell that keeps its shape, so it leaves out any part from a piezoelectric strain.", "The values leave out spin–orbit coupling.", "The remaining notes are on the crystal's structure and ground state.", "The gap in r²SCAN is typically 20 to 30% too narrow, by our tests."], "caution": "The crystal's structure or ground state is in some doubt; see the notes after the results.", "structure": {"cell": {"a": 12.935, "b": 8.326, "c": 10.275, "beta": 135.71}, "sites": [["Te", "4a", 0, -0.0566, 0], ["Se", "4a", 0.074, 0.2531, 0.8427], ["Se", "4a", 0.1565, 0.2922, 0.2462], ["Se", "4a", 0.3238, 0.1433, 0.6599], ["O", "4a", 0.0299, 0.4193, 0.1717], ["O", "4a", 0.0587, 0.1014, 0.1817], ["O", "4a", 0.1019, 0.0631, 0.9497], ["O", "4a", 0.2004, 0.1573, 0.6852], ["O", "4a", 0.2494, 0.2951, 0.4947], ["O", "4a", 0.3125, 0.4926, 0.3046], ["O", "4a", 0.4665, 0.2447, 0.857], ["O", "4a", 0.4593, 0.1585, 0.3363], ["O", "4a", 0.451, 0.308, 0.1063]], "relaxed_in": "r²SCAN", "starting_structure": "a calculated one from the Alexandria database"}, "values": {"static_permittivity": 12.8, "electronic_permittivity": 3.91, "ionic_permittivity": 8.86, "refractive_index": 1.98, "principal_refractive_indices": [1.935, 1.981, 2.014], "birefringence": 0.079, "reflectance_below_the_gap": 0.108, "electronic_polarisability_Å3_per_formula_unit": 22.7, "static_permittivity_tensor": [[9.06, 0, -0.58], [0, 12.4, 0], [-0.58, 0, 16.8]], "electronic_permittivity_tensor": [[3.76, 0, -0.07], [0, 3.92, 0], [-0.07, 0, 4.04]], "born_charges_e": [{"site": "Te", "mean": 5.79, "tensor": [[5.56, 0.42, 1.01], [-0.47, 6.09, 0.54], [-2.13, 1.1, 5.73]]}, {"site": "Se1", "mean": 3.0, "tensor": [[2.26, -0.03, -1.58], [-0.44, 3.41, -0.06], [-0.72, -0.19, 3.33]]}, {"site": "Se2", "mean": 3.66, "tensor": [[2.96, 0.54, -0.09], [1.45, 3.98, 0.24], [0.64, 1.1, 4.03]]}, {"site": "Se3", "mean": 3.88, "tensor": [[4.49, 0.24, -0.23], [1.61, 2.98, 0.62], [1.33, -0.84, 4.17]]}, {"site": "O1", "mean": -1.46, "tensor": [[-1.94, 0.42, -0.15], [0.7, -1.44, 0.13], [-0.62, 0.26, -1.0]]}, {"site": "O2", "mean": -2.02, "tensor": [[-1.14, -0.25, -0.05], [-0.62, -3.29, -1.27], [-0.21, -1.56, -1.64]]}, {"site": "O3", "mean": -2.02, "tensor": [[-1.9, -0.66, 0.23], [-0.56, -2.65, 0.72], [0.54, 1.12, -1.52]]}, {"site": "O4", "mean": -1.95, "tensor": [[-3.46, -0.09, -0.4], [-1.22, -1.11, -0.37], [-0.35, -0.03, -1.29]]}, {"site": "O5", "mean": -1.78, "tensor": [[-0.89, -0.49, 0.75], [-0.31, -1.01, 0.71], [0.81, 1.53, -3.44]]}, {"site": "O6", "mean": -1.71, "tensor": [[-1.9, -0.5, -0.61], [-0.85, -1.67, -0.45], [-0.21, -0.23, -1.56]]}, {"site": "O7", "mean": -2.14, "tensor": [[-1.17, -0.01, -0.22], [0.05, -2.39, -1.47], [-0.09, -1.74, -2.87]]}, {"site": "O8", "mean": -1.33, "tensor": [[-1.42, -0.29, 0.13], [-1.14, -1.45, -0.22], [0.24, -0.11, -1.1]]}, {"site": "O9", "mean": -1.91, "tensor": [[-1.45, -0.79, 1.2], [-0.37, -1.45, 0.71], [0.79, 0.92, -2.82]]}], "infrared_active_frequencies_cm-1": [37, 59, 66, 75, 79, 85, 93, 99, 111, 123, 126, 131, 145, 147, 157, 164, 166, 175, 176, 189, 189, 197, 200, 203, 210, 223, 228, 228, 240, 241, 244, 247, 257, 270, 273, 281, 287, 301, 307, 313, 318, 321, 323, 338, 348, 400, 413, 437, 457, 458, 461, 473, 488, 501, 503, 507, 518, 545, 552, 582, 593, 596, 601, 620, 667, 692, 731, 784, 786, 820, 828, 941, 945, 950, 953], "permittivity_that_each_adds": [0.02, 1.31, 0.18, 0.11, 0.31, 0.07, 0.0, 0.01, 0.13, 0.03, 0.23, 0.3, 0.0, 0.1, 0.01, 0.12, 0.0, 0.05, 0.01, 0.1, 0.34, 0.51, 0.02, 0.12, 0.1, 0.08, 0.68, 0.51, 0.06, 0.04, 0.01, 0.13, 0.3, 0.12, 0.06, 0.01, 0.28, 0.0, 0.21, 0.05, 0.03, 0.0, 0.04, 0.08, 0.13, 0.0, 0.0, 0.01, 0.07, 0.0, 0.01, 0.14, 0.02, 0.03, 0.13, 0.25, 0.03, 0.05, 0.05, 0.12, 0.12, 0.05, 0.37, 0.05, 0.17, 0.04, 0.01, 0.01, 0.03, 0.04, 0.0, 0.02, 0.01, 0.01, 0.01], "other_optical_frequencies_cm-1": [], "highest_polar_longitudinal_frequency_cm-1": 960}, "ground_state": {"method": "r²SCAN", "program": "dft", "energy_above_hull_meV_per_atom": 96, "magnetic_order": "none"}, "notes_on_the_results": {"notes": ["Of the 8.86 that the ions add to the mean permittivity, 1.31 comes from the vibration at 59 cm⁻¹ (kinetic energy 47% Se, 41% O and 12% Te). The polar vibrations' mean frequency, weighted by what each adds and taken over inverse squares, is 118 cm⁻¹.", "The lowest optical vibration's kinetic energy is 54% Se and 42% O, and the highest one's 84% O and 16% Se.", "The remaining notes are on the crystal's structure and ground state.", "The crystal's relaxation moved far from the starting structure."]}, "run_times": {"this_property": ["r²SCAN DFPT Γ-point phonons, permittivity and Born charges with their ground state (26 atoms, 45 k-points, further k-points of its own for the field's response): 1.8 min on 16 vCPUs (AMD EPYC)."]}}